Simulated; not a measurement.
{"formula": "Ag2InAl", "space_group": "C2/m", "property": "optical response and colour of a metal", "method": {"name": "r²SCAN", "program": "dft", "known_error": "In our tests on 21 metals, its reflectance near 633 nm missed the measured one by 4 percentage points in the median, but by 19 to 28 in copper, TiN and AuAl₂, and in an earlier test by 38 in VN."}, "notes": ["The spectrum is that of independent particles, without local fields or spin–orbit coupling. The free electrons' damping isn't calculated, but taken as 0.1 eV. The transitions between bands are smeared by 0.1 eV, and their lifetimes, which would smooth peaks and dips, are left out.", "A reflectance is a flat surface's at normal incidence, and the colour is that of its mirror reflection in daylight. They and ε are means over polarisations. The film is free-standing and has that mean ε, and the sunlight is AM1.5G. The sphere is far smaller than the wavelength, and a value for a range is a mean over photon energy.", "r²SCAN puts the filled d bands of Ag too high, so any transitions from them begin too low, in a true metal by some tenths of an eV.", "The lowest plasmon is taken as the first energy at which ε₁ rises through zero with an ε₂ under 2, or under 5 if that zero is sharp. The strongest peak of energy loss can lie far higher. Over 8 eV ε₁ often grazes zero, so the plasmon can be many eV wide, and another zero could have counted. Its energy hasn't been tested against measurement."], "values": {"unscreened_plasma_energy_of_free_electrons_eV": 8.14, "least_unscreened_plasma_energy_over_polarisations_eV": 6.87, "polarisation_of_plasmon_and_onset": "in the direction in which the crystal conducts best", "lowest_plasmon_eV": 9.92, "interband_onset_eV": null, "reflectance_percent": {"450 nm": 77, "550 nm": 76, "633 nm": 76, "650 nm": 75}, "permittivity_at_633_nm": {"ε1": -17, "ε2": 17}, "interband_ε2": {"0.5 eV": 83, "0.75 eV": 59, "1 eV": 40, "1.25 eV": 25, "1.5 eV": 17, "2 eV": 17, "3 eV": 8.5, "5 eV": 3.0}, "plasmonic_quality_−ε1/ε2_at_633_nm": 1.0, "colour_CIELAB": {"L*": 90, "a*": 0, "b*": -1, "C*": 1}, "sunlight_absorbed_by_an_opaque_piece_percent": 20, "daylight_through_a_10_nm_film_percent": 21, "width_of_hyperbolic_range_eV": 0.0, "absorption_of_a_small_sphere_in_water_um2_per_um3": {"400 to 700 nm": 9.2, "700 to 1350 nm": 2.9}, "mean_interband_ε2_from_800_to_2500_nm": 42}, "structure": {"cell": {"a": 9.354, "b": 2.96, "c": 5.56, "beta": 103.9}, "sites": [["Ag", "4i", 0.2395, 0, 0.7269], ["In", "2a", 0, 0, 0], ["Al", "2d", 0, 0.5, 0.5]], "relaxed_in": "r²SCAN", "starting_structure": "a calculated one from the Alexandria database"}, "ground_state": {"method": "r²SCAN", "program": "dft", "energy_above_hull_meV_per_atom": 89, "magnetic_order": "none"}, "notes_on_the_results": {"notes": ["The free electrons' plasma energy is 8.14 eV (9.1 at 8° from c, 8.3 along b and 6.9 nearly perpendicular to the bc plane). The plasmon is given for light polarised in the direction in which the crystal conducts best. With the transitions between bands, the lowest plasmon lies at 9.92 eV, where that polarisation's ε₁ rises through zero and ε₂, with the free electrons' part, is 1.2.", "For light polarised in the direction in which the crystal conducts best, the ε₂ of the transitions between bands is already over 1 at 0.3 eV, the lowest energy that is looked at, so no onset is given. A clear window, in which it stays under 1 just above the plasmon, is looked for only where the plasmon lies under 5 eV.", "At 633 nm, by axis, ε is −29 + 14i along c, −27 + 13i along b and 3.0 + 26i perpendicular to the bc plane. Depending on the polarisation, the reflectance runs from 56 to 86%, a contrast of 30 points.", "The absorption of a small sphere of it in water has no strong, clear peak between 0.5 and 5 eV, but rises to 184 μm² per μm³ by 5 eV. The sphere's plasmon needs ε₁ near −3.5 and a small ε₂.", "From 1.71 eV to 2.03 eV, ε₁ is negative for one polarisation and positive for another. But to count as hyperbolic it has to be larger in size than ε₂ in both, and no such range is 0.05 eV wide. Within that stretch it comes nearest at 1.84 eV, where ε is −32 + 15i along c and 4.4 + 20i perpendicular to the bc plane."]}, "run_times": {"this_property": ["r²SCAN single point with independent-particle optics (4 atoms, 900 k-points, 450-point k-mesh for the optics, 51 bands, k·p interpolation between the k-points): 60 s on 4 vCPUs (Intel Xeon)."]}}